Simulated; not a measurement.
{"material": "amorphous B₂Si₂O₇ on GaN", "family": "amorphous insulators on GaN and silicon carbide", "design": {"channel": "GaN", "host": "B", "guest": "Si", "share": 0.5, "nitrogen": 0}, "what": "one periodic stack of amorphous B₂Si₂O₇ and GaN(0001), with two interfaces", "formula": "Ga120B24H18N120O93Si24", "method": "Quenched from the melt with the learned potential PET-MAD, and partly relaxed in r²SCAN with the channel's inner planes held. The barriers use this stack's line-up, HSE06 edges for the channel, and dielectric-dependent PBE0 edges for the vibrating glass. The channel is two mirrored halves, whose backs are capped with hydrogen and face each other across a gap.", "check_against_measurements": {"summary": "Barriers for holes were compared with 18 photoemission values from three groups, mostly of simple oxides on GaN. A change of insulator within one group's values was 0.63 eV off, against 1.03 eV for predicting no change, but among the metal oxides alone it was hardly better than predicting no change. Barriers for electrons failed the same check (1.6 eV off, no better than no change), and oxynitrides, the interface's own dipole and the other properties are unchecked.", "properties": {"barrier for holes": {"bar": "missed, with an error in a change of 0.63 eV, where 0.5 was allowed and predicting no change gives 1.03", "least_change_taken_as_resolved": "0.65 eV"}}, "failed": {"barrier for electrons": "an error in a change of 1.63 eV, against a bar of 0.50 and 1.60 for predicting no change"}}, "known_limit": "Against 12 measured cases on GaN and SiC, ten of this method's conduction edges were within about 0.8 eV, as often high as low. MgO's was about 3 eV too low, and that of an oxide of Al and Ti 1.5 eV too high. So a change in the barrier for electrons between insulators was no better than predicting none.", "caveats": ["By our own rule, a cell is partly crystallised if its cations' strongest Bragg peak is over half a perfect crystal's. Glassy ones have 0.15 to 0.4 of it, and some lie between.", "The hybrid's gaps of these glasses can miss those of real films by about 2 eV either way. Silica's is 9.9 eV against a measured 8.9 (Afanas'ev and Stesmans, 2000), and MgO's barriers on GaN are 2.3 eV for holes and 0.1 for electrons, against a measured 1.2 and 2.8 (Supardan and colleagues, 2019)."], "against_photoemission": "This very pair wasn't compared. In the check's SiO₂ on GaN, the barrier for holes is within 0.1 eV of the median of 2 series of measurements (whose values span 1.2 eV). This design may miss by another amount.", "quench_ps": 13.8, "partly_crystallised": false, "strongest_bragg_peak_of_the_cations": 0.16, "barriers_ev": {"electrons": 4.538, "holes": 2.733}, "r2scan_gap_at_one_k_point_ev": 2.293, "largest_force_left_ev_angstrom": 0.063, "structure_from_learned_potential": {"lattice_angstrom": [[9.567, 5.524, 0.0], [-9.567, 5.524, 0.0], [0.0, 0.0, 49.149]], "sites_fractional": [["Ga", 0.998, 0.505, 0.5761], ["Ga", 0.1612, 0.8403, 0.5676], ["Ga", 0.0086, 0.0007, 0.5704], ["Ga", 0.1672, 0.3363, 0.5645], ["Ga", 0.3364, 0.6694, 0.5712], ["Ga", 0.3371, 0.1727, 0.57], ["Ga", 0.5075, 0.4982, 0.5697], ["Ga", 0.6731, 0.8394, 0.571], ["Ga", 0.5, 0.9985, 0.5729], ["Ga", 0.6664, 0.331, 0.5693], ["Ga", 0.8329, 0.6643, 0.5701], ["Ga", 0.8429, 0.1679, 0.5705], ["N", 0.1664, 0.6708, 0.5603], ["N", 0.3348, 0.0021, 0.5584], ["N", 0.1684, 0.1712, 0.5564], ["N", 0.3383, 0.5024, 0.5583], ["N", 0.5021, 0.8347, 0.5582], ["N", 0.5005, 0.3307, 0.5554], ["N", 0.6701, 0.6718, 0.5578], ["N", 0.8421, 0.0011, 0.5569], ["N", 0.6697, 0.1618, 0.559], ["N", 0.8354, 0.4971, 0.5576], ["N", 0.9959, 0.8315, 0.5555], ["N", 0.0031, 0.3427, 0.5581], ["Ga", 0.1654, 0.6657, 0.519], ["Ga", 0.3346, 0.0008, 0.5181], ["Ga", 0.1665, 0.1657, 0.517], ["Ga", 0.3357, 0.5016, 0.5176], ["Ga", 0.5009, 0.8342, 0.5185], ["Ga", 0.5001, 0.3329, 0.5171], ["Ga", 0.6681, 0.6683, 0.5182], ["Ga", 0.8346, 0.9997, 0.5179], ["Ga", 0.6667, 0.1655, 0.5187], ["Ga", 0.8343, 0.4996, 0.5184], ["Ga", 0.9987, 0.833, 0.5168], ["Ga", 0.9985, 0.3349, 0.5179], ["N", 0.0, 0.5, 0.505], ["N", 0.1667, 0.8333, 0.505], ["N", 0.0, 0.0, 0.505], ["N", 0.1667, 0.3333, 0.505], ["N", 0.3333, 0.6667, 0.505], ["N", 0.3333, 0.1667, 0.505], ["N", 0.5, 0.5, 0.505], ["N", 0.6667, 0.8333, 0.505], ["N", 0.5, 0.0, 0.505], ["N", 0.6667, 0.3333, 0.505], ["N", 0.8333, 0.6667, 0.505], ["N", 0.8333, 0.1667, 0.505], ["Ga", 0.0, 0.5, 0.4652], ["Ga", 0.1667, 0.8333, 0.4652], ["Ga", 0.0, 0.0, 0.4652], ["Ga", 0.1667, 0.3333, 0.4652], ["Ga", 0.3333, 0.6667, 0.4652], ["Ga", 0.3333, 0.1667, 0.4652], ["Ga", 0.5, 0.5, 0.4652], ["Ga", 0.6667, 0.8333, 0.4652], ["Ga", 0.5, 0.0, 0.4652], ["Ga", 0.6667, 0.3333, 0.4652], ["Ga", 0.8333, 0.6667, 0.4652], ["Ga", 0.8333, 0.1667, 0.4652], ["N", 0.1667, 0.6667, 0.4522], ["N", 0.3333, 1.0, 0.4522], ["N", 0.1667, 0.1667, 0.4522], ["N", 0.3333, 0.5, 0.4522], ["N", 0.5, 0.8333, 0.4522], ["N", 0.5, 0.3333, 0.4522], ["N", 0.6667, 0.6667, 0.4522], ["N", 0.8333, 1.0, 0.4522], ["N", 0.6667, 0.1667, 0.4522], ["N", 0.8333, 0.5, 0.4522], ["N", 0.0, 0.8333, 0.4522], ["N", 1.0, 0.3333, 0.4522], ["Ga", 0.1667, 0.6667, 0.4123], ["Ga", 0.3333, 1.0, 0.4123], ["Ga", 0.1667, 0.1667, 0.4123], ["Ga", 0.3333, 0.5, 0.4123], ["Ga", 0.5, 0.8333, 0.4123], ["Ga", 0.5, 0.3333, 0.4123], ["Ga", 0.6667, 0.6667, 0.4123], ["Ga", 0.8333, 1.0, 0.4123], ["Ga", 0.6667, 0.1667, 0.4123], ["Ga", 0.8333, 0.5, 0.4123], ["Ga", 0.0, 0.8333, 0.4123], ["Ga", 1.0, 0.3333, 0.4123], ["N", 0.0, 0.5, 0.3993], ["N", 0.1667, 0.8333, 0.3993], ["N", 0.0, 0.0, 0.3993], ["N", 0.1667, 0.3333, 0.3993], ["N", 0.3333, 0.6667, 0.3993], ["N", 0.3333, 0.1667, 0.3993], ["N", 0.5, 0.5, 0.3993], ["N", 0.6667, 0.8333, 0.3993], ["N", 0.5, 0.0, 0.3993], ["N", 0.6667, 0.3333, 0.3993], ["N", 0.8333, 0.6667, 0.3993], ["N", 0.8333, 0.1667, 0.3993], ["Ga", 0.0, 0.5, 0.3595], ["Ga", 0.1667, 0.8333, 0.3595], ["Ga", 0.0, 0.0, 0.3595], ["Ga", 0.1667, 0.3333, 0.3595], ["Ga", 0.3333, 0.6667, 0.3595], ["Ga", 0.3333, 0.1667, 0.3595], ["Ga", 0.5, 0.5, 0.3595], ["Ga", 0.6667, 0.8333, 0.3595], ["Ga", 0.5, 0.0, 0.3595], ["Ga", 0.6667, 0.3333, 0.3595], ["Ga", 0.8333, 0.6667, 0.3595], ["Ga", 0.8333, 0.1667, 0.3595], ["N", 0.1667, 0.6667, 0.3465], ["N", 0.3333, 1.0, 0.3465], ["N", 0.1667, 0.1667, 0.3465], ["N", 0.3333, 0.5, 0.3465], ["N", 0.5, 0.8333, 0.3465], ["N", 0.5, 0.3333, 0.3465], ["N", 0.6667, 0.6667, 0.3465], ["N", 0.8333, 1.0, 0.3465], ["N", 0.6667, 0.1667, 0.3465], ["N", 0.8333, 0.5, 0.3465], ["N", 0.0, 0.8333, 0.3465], ["N", 1.0, 0.3333, 0.3465], ["H", 0.3333, 1.0, 0.3257], ["H", 0.1667, 0.1667, 0.3257], ["H", 0.3333, 0.5, 0.3257], ["H", 0.5, 0.8333, 0.3257], ["H", 0.6667, 0.6667, 0.3257], ["H", 0.6667, 0.1667, 0.3257], ["H", 0.8333, 0.5, 0.3257], ["H", 0.0, 0.8333, 0.3257], ["H", 1.0, 0.3333, 0.3257], ["Ga", 0.0038, 0.4955, 0.0022], ["Ga", 0.1684, 0.8351, 0.0002], ["Ga", 0.0025, 0.9993, 0.0002], ["Ga", 0.1723, 0.3283, 0.0039], ["Ga", 0.3311, 0.6675, 0.0002], ["Ga", 0.3381, 0.1664, 0.0028], ["Ga", 0.5004, 0.4976, 0.0015], ["Ga", 0.6613, 0.8232, 0.999], ["Ga", 0.4919, 0.9952, 0.9988], ["Ga", 0.6653, 0.3313, 0.0], ["Ga", 0.8374, 0.6636, 0.9979], ["Ga", 0.8284, 0.1641, 0.9998], ["N", 0.164, 0.6646, 0.0133], ["N", 0.3325, 0.9987, 0.0149], ["N", 0.1682, 0.162, 0.0151], ["N", 0.3344, 0.5009, 0.0134], ["N", 0.4991, 0.8313, 0.0124], ["N", 0.5045, 0.3373, 0.0149], ["N", 0.6699, 0.6619, 0.0126], ["N", 0.8289, 0.9954, 0.0112], ["N", 0.6613, 0.162, 0.0124], ["N", 0.839, 0.4985, 0.0127], ["N", 0.9993, 0.8322, 0.0125], ["N", 0.0024, 0.3285, 0.0131], ["Ga", 0.1666, 0.6671, 0.0531], ["Ga", 0.3336, 0.9997, 0.0535], ["Ga", 0.1668, 0.165, 0.054], ["Ga", 0.3343, 0.501, 0.0533], ["Ga", 0.5003, 0.8339, 0.0523], ["Ga", 0.501, 0.3342, 0.0537], ["Ga", 0.6679, 0.6663, 0.0525], ["Ga", 0.8325, 0.999, 0.052], ["Ga", 0.6649, 0.1657, 0.0523], ["Ga", 0.8337, 0.5005, 0.0526], ["Ga", 1.0, 0.833, 0.0523], ["Ga", 0.9997, 0.3325, 0.0534], ["N", 0.0, 0.5, 0.0659], ["N", 0.1667, 0.8333, 0.0659], ["N", 0.0, 0.0, 0.0659], ["N", 0.1667, 0.3333, 0.0659], ["N", 0.3333, 0.6667, 0.0659], ["N", 0.3333, 0.1667, 0.0659], ["N", 0.5, 0.5, 0.0659], ["N", 0.6667, 0.8333, 0.0659], ["N", 0.5, 0.0, 0.0659], ["N", 0.6667, 0.3333, 0.0659], ["N", 0.8333, 0.6667, 0.0659], ["N", 0.8333, 0.1667, 0.0659], ["Ga", 0.0, 0.5, 0.1057], ["Ga", 0.1667, 0.8333, 0.1057], ["Ga", 0.0, 0.0, 0.1057], ["Ga", 0.1667, 0.3333, 0.1057], ["Ga", 0.3333, 0.6667, 0.1057], ["Ga", 0.3333, 0.1667, 0.1057], ["Ga", 0.5, 0.5, 0.1057], ["Ga", 0.6667, 0.8333, 0.1057], ["Ga", 0.5, 0.0, 0.1057], ["Ga", 0.6667, 0.3333, 0.1057], ["Ga", 0.8333, 0.6667, 0.1057], ["Ga", 0.8333, 0.1667, 0.1057], ["N", 0.1667, 0.6667, 0.1187], ["N", 0.3333, 1.0, 0.1187], ["N", 0.1667, 0.1667, 0.1187], ["N", 0.3333, 0.5, 0.1187], ["N", 0.5, 0.8333, 0.1187], ["N", 0.5, 0.3333, 0.1187], ["N", 0.6667, 0.6667, 0.1187], ["N", 0.8333, 1.0, 0.1187], ["N", 0.6667, 0.1667, 0.1187], ["N", 0.8333, 0.5, 0.1187], ["N", 0.0, 0.8333, 0.1187], ["N", 1.0, 0.3333, 0.1187], ["Ga", 0.1667, 0.6667, 0.1585], ["Ga", 0.3333, 1.0, 0.1585], ["Ga", 0.1667, 0.1667, 0.1585], ["Ga", 0.3333, 0.5, 0.1585], ["Ga", 0.5, 0.8333, 0.1585], ["Ga", 0.5, 0.3333, 0.1585], ["Ga", 0.6667, 0.6667, 0.1585], ["Ga", 0.8333, 1.0, 0.1585], ["Ga", 0.6667, 0.1667, 0.1585], ["Ga", 0.8333, 0.5, 0.1585], ["Ga", 0.0, 0.8333, 0.1585], ["Ga", 1.0, 0.3333, 0.1585], ["N", 0.0, 0.5, 0.1716], ["N", 0.1667, 0.8333, 0.1716], ["N", 0.0, 0.0, 0.1716], ["N", 0.1667, 0.3333, 0.1716], ["N", 0.3333, 0.6667, 0.1716], ["N", 0.3333, 0.1667, 0.1716], ["N", 0.5, 0.5, 0.1716], ["N", 0.6667, 0.8333, 0.1716], ["N", 0.5, 0.0, 0.1716], ["N", 0.6667, 0.3333, 0.1716], ["N", 0.8333, 0.6667, 0.1716], ["N", 0.8333, 0.1667, 0.1716], ["Ga", 0.0, 0.5, 0.2114], ["Ga", 0.1667, 0.8333, 0.2114], ["Ga", 0.0, 0.0, 0.2114], ["Ga", 0.1667, 0.3333, 0.2114], ["Ga", 0.3333, 0.6667, 0.2114], ["Ga", 0.3333, 0.1667, 0.2114], ["Ga", 0.5, 0.5, 0.2114], ["Ga", 0.6667, 0.8333, 0.2114], ["Ga", 0.5, 0.0, 0.2114], ["Ga", 0.6667, 0.3333, 0.2114], ["Ga", 0.8333, 0.6667, 0.2114], ["Ga", 0.8333, 0.1667, 0.2114], ["N", 0.1667, 0.6667, 0.2244], ["N", 0.3333, 1.0, 0.2244], ["N", 0.1667, 0.1667, 0.2244], ["N", 0.3333, 0.5, 0.2244], ["N", 0.5, 0.8333, 0.2244], ["N", 0.5, 0.3333, 0.2244], ["N", 0.6667, 0.6667, 0.2244], ["N", 0.8333, 1.0, 0.2244], ["N", 0.6667, 0.1667, 0.2244], ["N", 0.8333, 0.5, 0.2244], ["N", 0.0, 0.8333, 0.2244], ["N", 1.0, 0.3333, 0.2244], ["H", 0.3333, 1.0, 0.2452], ["H", 0.1667, 0.1667, 0.2452], ["H", 0.3333, 0.5, 0.2452], ["H", 0.5, 0.8333, 0.2452], ["H", 0.6667, 0.6667, 0.2452], ["H", 0.6667, 0.1667, 0.2452], ["H", 0.8333, 0.5, 0.2452], ["H", 0.0, 0.8333, 0.2452], ["H", 1.0, 0.3333, 0.2452], ["O", 0.4476, 0.9809, 0.9629], ["B", 0.1643, 0.0322, 0.7028], ["O", 0.5468, 0.1335, 0.7605], ["O", 0.5988, 0.5042, 0.69], ["O", 0.4691, 0.2293, 0.6974], ["O", 0.8996, 0.1573, 0.605], ["B", 0.3334, 0.6982, 0.6313], ["Si", 0.5259, 0.9814, 0.6389], ["O", 0.2833, 0.9449, 0.789], ["O", 0.5666, 0.6371, 0.9211], ["O", 0.9791, 0.6074, 0.8213], ["O", 0.4654, 0.0367, 0.6623], ["O", 0.1964, 0.4564, 0.7057], ["O", 0.4917, 0.6005, 0.6511], ["O", 0.9575, 0.1182, 0.8086], ["O", 0.8089, 0.7358, 0.91], ["B", 0.5984, 0.4073, 0.6164], ["O", 0.8328, 0.6958, 0.8514], ["B", 0.2076, 0.5388, 0.9488], ["B", 0.5613, 0.6522, 0.9483], ["O", 0.4288, 0.9877, 0.7156], ["B", 0.6918, 0.612, 0.8539], ["Si", 0.8492, 0.1326, 0.7278], ["O", 0.2191, 0.6688, 0.6455], ["Si", 0.9474, 0.3043, 0.9421], ["O", 0.1629, 0.1507, 0.6959], ["O", 0.2265, 0.2746, 0.8055], ["O", 0.8323, 0.2174, 0.9643], ["O", 0.1992, 0.2952, 0.9656], ["O", 0.377, 0.2446, 0.7665], ["O", 0.9039, 0.8413, 0.6867], ["O", 0.3444, 0.2913, 0.923], ["O", 0.3789, 0.6468, 0.7343], ["O", 0.5303, 0.8812, 0.7493], ["O", 0.2032, 0.7073, 0.8009], ["B", 0.3185, 0.9489, 0.9528], ["O", 0.2419, 0.3972, 0.7589], ["B", 0.1952, 0.0937, 0.6168], ["Si", 0.3035, 0.4776, 0.7299], ["O", 0.0218, 0.4833, 0.6124], ["O", 0.9115, 0.6648, 0.6026], ["Si", 0.9192, 0.8879, 0.7182], ["O", 0.2845, 0.8681, 0.8866], ["B", 0.3534, 0.9663, 0.867], ["O", 0.4639, 0.4835, 0.7912], ["Si", 0.3251, 0.3484, 0.7796], ["O", 0.5984, 0.4137, 0.6442], ["O", 0.3048, 0.0537, 0.8596], ["Si", 0.5202, 0.3801, 0.7121], ["B", 0.2958, 0.75, 0.8876], ["O", 0.3903, 0.217, 0.9681], ["O", 0.6973, 0.3925, 0.9655], ["O", 0.4599, 0.9713, 0.6096], ["O", 0.6224, 0.7665, 0.9632], ["O", 0.4582, 0.9637, 0.8532], ["Si", 0.4035, 0.1909, 0.9364], ["O", 0.8578, 0.6906, 0.9616], ["O", 0.8351, 0.7558, 0.7381], ["B", 0.6709, 0.6688, 0.902], ["B", 0.1726, 0.9905, 0.8494], ["O", 0.4682, 0.5115, 0.9612], ["B", 0.5678, 0.9123, 0.8122], ["O", 0.4038, 0.7466, 0.8744], ["O", 0.0119, 0.458, 0.6693], ["O", 0.2394, 0.99, 0.6877], ["B", 0.0714, 0.6911, 0.8019], ["O", 0.467, 0.8009, 0.6462], ["O", 0.0849, 0.9555, 0.7244], ["Si", 0.6112, 0.5007, 0.8015], ["Si", 0.859, 0.6513, 0.9303], ["O", 0.2574, 0.4815, 0.9296], ["B", 0.1468, 0.9155, 0.7868], ["B", 0.5003, 0.7462, 0.7458], ["Si", 0.1025, 0.1182, 0.811], ["O", 0.6922, 0.0614, 0.641], ["O", 0.297, 0.6468, 0.9637], ["O", 0.0966, 0.982, 0.6015], ["B", 0.797, 0.2754, 0.8952], ["O", 0.6971, 0.8839, 0.6071], ["O", 0.8647, 0.9987, 0.7203], ["Si", 0.0494, 0.5553, 0.6421], ["O", 0.9454, 0.2654, 0.7092], ["B", 0.0626, 0.6443, 0.8992], ["Si", 0.7988, 0.027, 0.6239], ["Si", 0.1969, 0.2222, 0.6657], ["Si", 0.4068, 0.0656, 0.6901], ["B", 0.0756, 0.1736, 0.9533], ["O", 0.9946, 0.6144, 0.8748], ["O", 0.6171, 0.5177, 0.8342], ["O", 0.5639, 0.2596, 0.927], ["O", 0.6455, 0.326, 0.6055], ["Si", 0.8233, 0.8432, 0.66], ["O", 0.3498, 0.6535, 0.6076], ["O", 0.1148, 0.0673, 0.8411], ["O", 0.7351, 0.6376, 0.7868], ["O", 0.8874, 0.3402, 0.9149], ["O", 0.3199, 0.1909, 0.6063], ["O", 0.8896, 0.9942, 0.6454], ["Si", 0.5142, 0.4711, 0.6611], ["O", 0.4444, 0.8713, 0.7994], ["O", 0.6878, 0.0124, 0.8009], ["B", 0.5476, 0.7375, 0.6553], ["O", 0.5613, 0.4944, 0.6038], ["O", 0.0625, 0.4593, 0.9562], ["Si", 0.5488, 0.0264, 0.7378], ["O", 0.3536, 0.35, 0.6642], ["O", 0.0905, 0.2814, 0.6637], ["O", 0.3151, 0.0267, 0.9304], ["O", 0.9693, 0.6427, 0.6473], ["O", 0.0212, 0.0488, 0.964], ["O", 0.1139, 0.0177, 0.7882], ["O", 0.6246, 0.6223, 0.8764], ["O", 0.194, 0.8574, 0.9641], ["O", 0.5909, 0.7054, 0.7545], ["Si", 0.7463, 0.7496, 0.7647], ["O", 0.0204, 0.2141, 0.9327], ["Si", 0.8331, 0.0482, 0.7867], ["B", 0.312, 0.8409, 0.7961], ["O", 0.6941, 0.1032, 0.7214], ["O", 0.398, 0.4101, 0.7216], ["Si", 0.5378, 0.2744, 0.7646], ["O", 0.7421, 0.4907, 0.9223], ["O", 0.8209, 0.9027, 0.7777], ["O", 0.6083, 0.3797, 0.7384], ["O", 0.8709, 0.1527, 0.7608], ["O", 0.166, 0.1049, 0.6434], ["O", 0.6675, 0.8156, 0.6687], ["B", 0.898, 0.6788, 0.6295], ["B", 0.4778, 0.8498, 0.8554], ["O", 0.0098, 0.6697, 0.9219], ["O", 0.0417, 0.7778, 0.7868], ["O", 0.1868, 0.6405, 0.9007], ["B", 0.6675, 0.3788, 0.9389], ["O", 0.8125, 0.7265, 0.6391], ["O", 0.1034, 0.8477, 0.8459], ["Si", 0.9734, 0.6891, 0.8485], ["Si", 0.059, 0.3656, 0.687], ["Si", 0.3266, 0.3966, 0.9426], ["O", 0.7153, 0.2124, 0.8771], ["O", 0.618, 0.3625, 0.7917], ["O", 0.5649, 0.8448, 0.8364]]}, "structure_after_r2scan": {"lattice_angstrom": [[9.567, 5.524, 0.0], [-9.567, 5.524, 0.0], [0.0, 0.0, 49.149]], "sites_fractional": [["Ga", 0.9976, 0.5058, 0.5754], ["Ga", 0.1601, 0.8472, 0.5702], ["Ga", 0.007, 0.9974, 0.5699], ["Ga", 0.1664, 0.3366, 0.565], ["Ga", 0.3335, 0.6707, 0.5714], ["Ga", 0.3391, 0.1734, 0.5701], ["Ga", 0.5035, 0.4989, 0.5695], ["Ga", 0.6709, 0.8393, 0.5715], ["Ga", 0.4966, 0.9981, 0.5725], ["Ga", 0.6658, 0.3334, 0.5699], ["Ga", 0.8313, 0.6652, 0.5697], ["Ga", 0.8406, 0.1674, 0.5714], ["N", 0.1648, 0.6747, 0.5606], ["N", 0.334, 0.003, 0.5579], ["N", 0.1679, 0.1708, 0.557], ["N", 0.3354, 0.5036, 0.558], ["N", 0.5008, 0.8348, 0.5583], ["N", 0.5005, 0.3329, 0.5554], ["N", 0.6673, 0.6714, 0.5579], ["N", 0.8411, 0.0015, 0.5574], ["N", 0.6684, 0.1632, 0.5595], ["N", 0.8346, 0.4985, 0.5577], ["N", 0.9942, 0.83, 0.5551], ["N", 0.0012, 0.3413, 0.5585], ["Ga", 0.1652, 0.6674, 0.5195], ["Ga", 0.3338, 0.0002, 0.5182], ["Ga", 0.1667, 0.1659, 0.5173], ["Ga", 0.3353, 0.5019, 0.5177], ["Ga", 0.5005, 0.834, 0.5187], ["Ga", 0.5002, 0.333, 0.5171], ["Ga", 0.6677, 0.6683, 0.5183], ["Ga", 0.8344, 0.9997, 0.5182], ["Ga", 0.6663, 0.1657, 0.519], ["Ga", 0.8341, 0.4997, 0.5185], ["Ga", 0.9991, 0.8326, 0.5168], ["Ga", 0.9982, 0.3347, 0.5182], ["N", 0.0, 0.5, 0.505], ["N", 0.1667, 0.8333, 0.505], ["N", 0.0, 0.0, 0.505], ["N", 0.1667, 0.3333, 0.505], ["N", 0.3333, 0.6667, 0.505], ["N", 0.3333, 0.1667, 0.505], ["N", 0.5, 0.5, 0.505], ["N", 0.6667, 0.8333, 0.505], ["N", 0.5, 0.0, 0.505], ["N", 0.6667, 0.3333, 0.505], ["N", 0.8333, 0.6667, 0.505], ["N", 0.8333, 0.1667, 0.505], ["Ga", 0.0, 0.5, 0.4652], ["Ga", 0.1667, 0.8333, 0.4652], ["Ga", 0.0, 0.0, 0.4652], ["Ga", 0.1667, 0.3333, 0.4652], ["Ga", 0.3333, 0.6667, 0.4652], ["Ga", 0.3333, 0.1667, 0.4652], ["Ga", 0.5, 0.5, 0.4652], ["Ga", 0.6667, 0.8333, 0.4652], ["Ga", 0.5, 0.0, 0.4652], ["Ga", 0.6667, 0.3333, 0.4652], ["Ga", 0.8333, 0.6667, 0.4652], ["Ga", 0.8333, 0.1667, 0.4652], ["N", 0.1667, 0.6667, 0.4522], ["N", 0.3333, 1.0, 0.4522], ["N", 0.1667, 0.1667, 0.4522], ["N", 0.3333, 0.5, 0.4522], ["N", 0.5, 0.8333, 0.4522], ["N", 0.5, 0.3333, 0.4522], ["N", 0.6667, 0.6667, 0.4522], ["N", 0.8333, 1.0, 0.4522], ["N", 0.6667, 0.1667, 0.4522], ["N", 0.8333, 0.5, 0.4522], ["N", 0.0, 0.8333, 0.4522], ["N", 1.0, 0.3333, 0.4522], ["Ga", 0.1667, 0.6667, 0.4123], ["Ga", 0.3333, 1.0, 0.4123], ["Ga", 0.1667, 0.1667, 0.4123], ["Ga", 0.3333, 0.5, 0.4123], ["Ga", 0.5, 0.8333, 0.4123], ["Ga", 0.5, 0.3333, 0.4123], ["Ga", 0.6667, 0.6667, 0.4123], ["Ga", 0.8333, 1.0, 0.4123], ["Ga", 0.6667, 0.1667, 0.4123], ["Ga", 0.8333, 0.5, 0.4123], ["Ga", 0.0, 0.8333, 0.4123], ["Ga", 1.0, 0.3333, 0.4123], ["N", 0.0, 0.5, 0.3993], ["N", 0.1667, 0.8333, 0.3993], ["N", 0.0, 0.0, 0.3993], ["N", 0.1667, 0.3333, 0.3993], ["N", 0.3333, 0.6667, 0.3993], ["N", 0.3333, 0.1667, 0.3993], ["N", 0.5, 0.5, 0.3993], ["N", 0.6667, 0.8333, 0.3993], ["N", 0.5, 0.0, 0.3993], ["N", 0.6667, 0.3333, 0.3993], ["N", 0.8333, 0.6667, 0.3993], ["N", 0.8333, 0.1667, 0.3993], ["Ga", 0.0, 0.5, 0.3595], ["Ga", 0.1667, 0.8333, 0.3595], ["Ga", 0.0, 0.0, 0.3595], ["Ga", 0.1667, 0.3333, 0.3595], ["Ga", 0.3333, 0.6667, 0.3595], ["Ga", 0.3333, 0.1667, 0.3595], ["Ga", 0.5, 0.5, 0.3595], ["Ga", 0.6667, 0.8333, 0.3595], ["Ga", 0.5, 0.0, 0.3595], ["Ga", 0.6667, 0.3333, 0.3595], ["Ga", 0.8333, 0.6667, 0.3595], ["Ga", 0.8333, 0.1667, 0.3595], ["N", 0.1667, 0.6667, 0.3465], ["N", 0.3333, 1.0, 0.3465], ["N", 0.1667, 0.1667, 0.3465], ["N", 0.3333, 0.5, 0.3465], ["N", 0.5, 0.8333, 0.3465], ["N", 0.5, 0.3333, 0.3465], ["N", 0.6667, 0.6667, 0.3465], ["N", 0.8333, 1.0, 0.3465], ["N", 0.6667, 0.1667, 0.3465], ["N", 0.8333, 0.5, 0.3465], ["N", 0.0, 0.8333, 0.3465], ["N", 1.0, 0.3333, 0.3465], ["H", 0.3333, 1.0, 0.3257], ["H", 0.1667, 0.1667, 0.3257], ["H", 0.3333, 0.5, 0.3257], ["H", 0.5, 0.8333, 0.3257], ["H", 0.6667, 0.6667, 0.3257], ["H", 0.6667, 0.1667, 0.3257], ["H", 0.8333, 0.5, 0.3257], ["H", 0.0, 0.8333, 0.3257], ["H", 1.0, 0.3333, 0.3257], ["Ga", 0.0031, 0.4971, 0.0018], ["Ga", 0.1687, 0.837, 0.9999], ["Ga", 0.0025, 0.0005, 0.9999], ["Ga", 0.1722, 0.3293, 0.0036], ["Ga", 0.3307, 0.6681, 0.9997], ["Ga", 0.3388, 0.1676, 0.0025], ["Ga", 0.5001, 0.4992, 0.0016], ["Ga", 0.6613, 0.8248, 0.9993], ["Ga", 0.4923, 0.9959, 0.9987], ["Ga", 0.6659, 0.3326, 0.9996], ["Ga", 0.8371, 0.6653, 0.9982], ["Ga", 0.829, 0.1653, 0.9994], ["N", 0.1642, 0.6663, 0.0131], ["N", 0.3334, 0.0003, 0.0148], ["N", 0.169, 0.1634, 0.0149], ["N", 0.334, 0.5017, 0.0134], ["N", 0.4982, 0.8316, 0.0124], ["N", 0.5053, 0.3388, 0.0146], ["N", 0.6695, 0.6631, 0.0128], ["N", 0.8295, 0.9967, 0.0113], ["N", 0.662, 0.1633, 0.0122], ["N", 0.8384, 0.4998, 0.0128], ["N", 0.9998, 0.8337, 0.0125], ["N", 0.0027, 0.3303, 0.0129], ["Ga", 0.1665, 0.6673, 0.0529], ["Ga", 0.3337, 0.9999, 0.0534], ["Ga", 0.1669, 0.1651, 0.0538], ["Ga", 0.3341, 0.5012, 0.0532], ["Ga", 0.5, 0.8339, 0.0522], ["Ga", 0.5013, 0.3344, 0.0535], ["Ga", 0.6678, 0.6664, 0.0525], ["Ga", 0.8325, 0.9992, 0.0519], ["Ga", 0.6649, 0.1657, 0.0521], ["Ga", 0.8337, 0.5006, 0.0526], ["Ga", 0.0001, 0.8333, 0.0522], ["Ga", 0.9997, 0.3327, 0.0532], ["N", 0.0, 0.5, 0.0659], ["N", 0.1667, 0.8333, 0.0659], ["N", 0.0, 0.0, 0.0659], ["N", 0.1667, 0.3333, 0.0659], ["N", 0.3333, 0.6667, 0.0659], ["N", 0.3333, 0.1667, 0.0659], ["N", 0.5, 0.5, 0.0659], ["N", 0.6667, 0.8333, 0.0659], ["N", 0.5, 0.0, 0.0659], ["N", 0.6667, 0.3333, 0.0659], ["N", 0.8333, 0.6667, 0.0659], ["N", 0.8333, 0.1667, 0.0659], ["Ga", 0.0, 0.5, 0.1057], ["Ga", 0.1667, 0.8333, 0.1057], ["Ga", 0.0, 0.0, 0.1057], ["Ga", 0.1667, 0.3333, 0.1057], ["Ga", 0.3333, 0.6667, 0.1057], ["Ga", 0.3333, 0.1667, 0.1057], ["Ga", 0.5, 0.5, 0.1057], ["Ga", 0.6667, 0.8333, 0.1057], ["Ga", 0.5, 0.0, 0.1057], ["Ga", 0.6667, 0.3333, 0.1057], ["Ga", 0.8333, 0.6667, 0.1057], ["Ga", 0.8333, 0.1667, 0.1057], ["N", 0.1667, 0.6667, 0.1187], ["N", 0.3333, 1.0, 0.1187], ["N", 0.1667, 0.1667, 0.1187], ["N", 0.3333, 0.5, 0.1187], ["N", 0.5, 0.8333, 0.1187], ["N", 0.5, 0.3333, 0.1187], ["N", 0.6667, 0.6667, 0.1187], ["N", 0.8333, 1.0, 0.1187], ["N", 0.6667, 0.1667, 0.1187], ["N", 0.8333, 0.5, 0.1187], ["N", 0.0, 0.8333, 0.1187], ["N", 1.0, 0.3333, 0.1187], ["Ga", 0.1667, 0.6667, 0.1585], ["Ga", 0.3333, 1.0, 0.1585], ["Ga", 0.1667, 0.1667, 0.1585], ["Ga", 0.3333, 0.5, 0.1585], ["Ga", 0.5, 0.8333, 0.1585], ["Ga", 0.5, 0.3333, 0.1585], ["Ga", 0.6667, 0.6667, 0.1585], ["Ga", 0.8333, 1.0, 0.1585], ["Ga", 0.6667, 0.1667, 0.1585], ["Ga", 0.8333, 0.5, 0.1585], ["Ga", 0.0, 0.8333, 0.1585], ["Ga", 1.0, 0.3333, 0.1585], ["N", 0.0, 0.5, 0.1716], ["N", 0.1667, 0.8333, 0.1716], ["N", 0.0, 0.0, 0.1716], ["N", 0.1667, 0.3333, 0.1716], ["N", 0.3333, 0.6667, 0.1716], ["N", 0.3333, 0.1667, 0.1716], ["N", 0.5, 0.5, 0.1716], ["N", 0.6667, 0.8333, 0.1716], ["N", 0.5, 0.0, 0.1716], ["N", 0.6667, 0.3333, 0.1716], ["N", 0.8333, 0.6667, 0.1716], ["N", 0.8333, 0.1667, 0.1716], ["Ga", 0.0, 0.5, 0.2114], ["Ga", 0.1667, 0.8333, 0.2114], ["Ga", 0.0, 0.0, 0.2114], ["Ga", 0.1667, 0.3333, 0.2114], ["Ga", 0.3333, 0.6667, 0.2114], ["Ga", 0.3333, 0.1667, 0.2114], ["Ga", 0.5, 0.5, 0.2114], ["Ga", 0.6667, 0.8333, 0.2114], ["Ga", 0.5, 0.0, 0.2114], ["Ga", 0.6667, 0.3333, 0.2114], ["Ga", 0.8333, 0.6667, 0.2114], ["Ga", 0.8333, 0.1667, 0.2114], ["N", 0.1667, 0.6667, 0.2244], ["N", 0.3333, 1.0, 0.2244], ["N", 0.1667, 0.1667, 0.2244], ["N", 0.3333, 0.5, 0.2244], ["N", 0.5, 0.8333, 0.2244], ["N", 0.5, 0.3333, 0.2244], ["N", 0.6667, 0.6667, 0.2244], ["N", 0.8333, 1.0, 0.2244], ["N", 0.6667, 0.1667, 0.2244], ["N", 0.8333, 0.5, 0.2244], ["N", 0.0, 0.8333, 0.2244], ["N", 1.0, 0.3333, 0.2244], ["H", 0.3333, 1.0, 0.2452], ["H", 0.1667, 0.1667, 0.2452], ["H", 0.3333, 0.5, 0.2452], ["H", 0.5, 0.8333, 0.2452], ["H", 0.6667, 0.6667, 0.2452], ["H", 0.6667, 0.1667, 0.2452], ["H", 0.8333, 0.5, 0.2452], ["H", 0.0, 0.8333, 0.2452], ["H", 1.0, 0.3333, 0.2452], ["O", 0.4472, 0.9781, 0.9628], ["B", 0.1446, 0.0292, 0.7023], ["O", 0.4973, 0.1254, 0.76], ["O", 0.5734, 0.498, 0.6907], ["O", 0.4462, 0.2221, 0.6976], ["O", 0.8874, 0.1537, 0.6065], ["B", 0.315, 0.6933, 0.6315], ["Si", 0.5075, 0.9772, 0.6388], ["O", 0.2624, 0.9865, 0.7967], ["O", 0.5632, 0.6387, 0.9219], ["O", 0.9848, 0.6333, 0.822], ["O", 0.4416, 0.0339, 0.6608], ["O", 0.1715, 0.4592, 0.7063], ["O", 0.4693, 0.5961, 0.6523], ["O", 0.9304, 0.1333, 0.813], ["O", 0.8042, 0.7357, 0.9103], ["B", 0.5879, 0.4118, 0.6169], ["O", 0.8198, 0.6945, 0.8518], ["B", 0.2055, 0.5383, 0.9481], ["B", 0.5594, 0.6542, 0.949], ["O", 0.4247, 0.9831, 0.7134], ["B", 0.6808, 0.6065, 0.8549], ["Si", 0.8365, 0.1371, 0.7298], ["O", 0.2008, 0.6656, 0.6455], ["Si", 0.9472, 0.3004, 0.941], ["O", 0.1402, 0.1422, 0.6928], ["O", 0.1982, 0.2953, 0.8064], ["O", 0.8362, 0.2109, 0.9636], ["O", 0.2009, 0.2965, 0.9653], ["O", 0.347, 0.2534, 0.7685], ["O", 0.8771, 0.8338, 0.6902], ["O", 0.3479, 0.2947, 0.923], ["O", 0.3751, 0.6543, 0.7306], ["O", 0.4967, 0.8784, 0.7527], ["O", 0.2077, 0.7494, 0.801], ["B", 0.3207, 0.9525, 0.9526], ["O", 0.2355, 0.4223, 0.7595], ["B", 0.1953, 0.0863, 0.616], ["Si", 0.2871, 0.4839, 0.7289], ["O", 0.0035, 0.4852, 0.6122], ["O", 0.8892, 0.6715, 0.604], ["Si", 0.9016, 0.8923, 0.7211], ["O", 0.2538, 0.87, 0.8849], ["B", 0.336, 0.9936, 0.872], ["O", 0.4466, 0.4905, 0.7942], ["Si", 0.3047, 0.3643, 0.7814], ["O", 0.5966, 0.4265, 0.6446], ["O", 0.2801, 0.0749, 0.8653], ["Si", 0.4901, 0.372, 0.7121], ["B", 0.2936, 0.7711, 0.8878], ["O", 0.3942, 0.2162, 0.9679], ["O", 0.7081, 0.3858, 0.9648], ["O", 0.447, 0.9655, 0.6088], ["O", 0.6188, 0.7688, 0.9637], ["O", 0.4656, 0.0241, 0.8637], ["Si", 0.4076, 0.1946, 0.936], ["O", 0.8513, 0.6899, 0.9618], ["O", 0.8253, 0.7724, 0.7435], ["B", 0.6657, 0.6676, 0.9027], ["B", 0.1527, 0.0137, 0.8527], ["O", 0.4675, 0.5127, 0.9616], ["B", 0.5682, 0.9751, 0.8163], ["O", 0.4182, 0.7951, 0.8771], ["O", 0.9892, 0.4525, 0.6686], ["O", 0.2202, 0.9816, 0.6889], ["B", 0.0713, 0.7207, 0.8023], ["O", 0.448, 0.7973, 0.6464], ["O", 0.0691, 0.9646, 0.7253], ["Si", 0.5928, 0.501, 0.803], ["Si", 0.8577, 0.6539, 0.9304], ["O", 0.2592, 0.4835, 0.9292], ["B", 0.1245, 0.9419, 0.7907], ["B", 0.4819, 0.7499, 0.7465], ["Si", 0.0785, 0.1401, 0.814], ["O", 0.6735, 0.0561, 0.6413], ["O", 0.292, 0.6459, 0.9635], ["O", 0.1068, 0.9699, 0.5996], ["B", 0.8293, 0.2788, 0.89], ["O", 0.6891, 0.8819, 0.6077], ["O", 0.8396, 0.9971, 0.7217], ["Si", 0.0303, 0.5541, 0.6421], ["O", 0.9236, 0.2569, 0.7077], ["B", 0.0653, 0.6583, 0.8993], ["Si", 0.7845, 0.0235, 0.6253], ["Si", 0.1799, 0.2191, 0.6634], ["Si", 0.3882, 0.0596, 0.6898], ["B", 0.0774, 0.1744, 0.9528], ["O", 0.997, 0.6339, 0.8751], ["O", 0.6043, 0.5094, 0.8358], ["O", 0.5671, 0.2613, 0.9263], ["O", 0.6424, 0.3372, 0.6058], ["Si", 0.8013, 0.84, 0.6631], ["O", 0.3318, 0.6476, 0.6079], ["O", 0.1029, 0.0967, 0.8439], ["O", 0.7149, 0.6434, 0.7896], ["O", 0.8831, 0.3315, 0.914], ["O", 0.3229, 0.1815, 0.6068], ["O", 0.87, 0.9914, 0.6484], ["Si", 0.4979, 0.4684, 0.661], ["O", 0.437, 0.934, 0.8078], ["O", 0.6744, 0.0569, 0.7993], ["B", 0.5259, 0.7331, 0.6567], ["O", 0.531, 0.4835, 0.6048], ["O", 0.06, 0.4572, 0.9546], ["Si", 0.5246, 0.0249, 0.7396], ["O", 0.3407, 0.3381, 0.6612], ["O", 0.0832, 0.29, 0.6627], ["O", 0.3217, 0.0302, 0.9296], ["O", 0.9537, 0.6443, 0.6478], ["O", 0.0227, 0.0499, 0.9638], ["O", 0.0772, 0.0334, 0.791], ["O", 0.6148, 0.6164, 0.8776], ["O", 0.1942, 0.8675, 0.964], ["O", 0.5728, 0.7117, 0.7561], ["Si", 0.7257, 0.7604, 0.7686], ["O", 0.0254, 0.2149, 0.9317], ["Si", 0.8174, 0.0669, 0.789], ["B", 0.3049, 0.8899, 0.8012], ["O", 0.6807, 0.1119, 0.728], ["O", 0.3612, 0.3962, 0.7195], ["Si", 0.5034, 0.2732, 0.7654], ["O", 0.7445, 0.4926, 0.9223], ["O", 0.7833, 0.909, 0.7833], ["O", 0.5748, 0.3764, 0.7392], ["O", 0.8796, 0.1647, 0.7619], ["O", 0.1442, 0.1036, 0.6399], ["O", 0.6439, 0.8114, 0.6705], ["B", 0.8782, 0.6803, 0.6311], ["B", 0.4927, 0.9151, 0.8613], ["O", 0.0108, 0.6769, 0.9226], ["O", 0.032, 0.8016, 0.7876], ["O", 0.1907, 0.6542, 0.9005], ["B", 0.6735, 0.3781, 0.9384], ["O", 0.7933, 0.7258, 0.642], ["O", 0.0826, 0.8729, 0.847], ["Si", 0.9697, 0.7076, 0.8493], ["Si", 0.0404, 0.3638, 0.6865], ["Si", 0.3277, 0.3991, 0.9424], ["O", 0.7805, 0.232, 0.8679], ["O", 0.5929, 0.3615, 0.7919], ["O", 0.5836, 0.9267, 0.8414]]}, "definitions": "The barrier for holes is the channel's valence edge less the insulator's, and that for electrons is the insulator's conduction edge less the channel's. By our own rule, the glass's valence edge passes over one filled level for every 20 anions, which in oxides usually puts it 0.2 to 0.7 eV under the highest, and with nitrogen can put it further. Its conduction edge passes over up to as many empty levels that are spread over fewer than ten atoms.", "run_times": ["r²SCAN and HSE06 on the channel's crystal (4 atoms): 11 s on 16 vCPUs (Intel Xeon).", "melt, quench and vibrations of the glass with PET-MAD, 6 runs (121 atoms): 1,122 to 1,188 s each on 4 vCPUs (Intel Xeon).", "r²SCAN relaxation of the glass in the DFT code, 6 runs (121 atoms): 136 to 361 s each on 16 vCPUs (AMD EPYC, Intel Xeon).", "levels of the glass in the DFT code, once with HSE06 and twice with dielectric-dependent PBE0, 6 runs (121 atoms): 180 to 384 s each on 16 vCPUs (AMD EPYC, Intel Xeon).", "melt and quench of the insulator on the channel with PET-MAD, 10 runs (309 atoms): 1,429 to 2,361 s each on 16 vCPUs (AMD EPYC).", "r²SCAN relaxation of the stack in the DFT code, 10 runs (399 atoms): 293 to 725 s each on 16 vCPUs (AMD EPYC, Intel Xeon)."]}